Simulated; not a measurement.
{"formula": "Ba3Zn2Si4", "space_group": "C2/m", "property": "relaxed structure and formation energy", "method": {"name": "r²SCAN", "program": "dft", "known_error": "On alloys and other crystals with few anions or none in our tests, it missed measured formation enthalpies by 0.05 eV per atom and volumes by 1.5% on average. Its competing phases and elements may have used one too. Put on one zero, their energies agreed within 0.13 meV per atom in nine of ten, but about one magnetic run in fifty ended in another state."}, "notes": ["A learned potential took the relaxation's first steps, and DFT finished it. No distortion of lower symmetry was looked for, except any that an order of spins or orbitals brings, so the crystal may be unstable against one.", "The hull is built from a list of measured and predicted phases of these elements, in the same method. Most of those were relaxed by a learned potential and then loosely by DFT, which in a few left the potential's cell as it was.", "The states at the Fermi level are averaged over about 0.1 eV.", "A label such as Ba1 counts that element's sites, in the structure's order.", "The formation energy is relative to bcc Ba, hcp Zn and diamond Si.", "Our list of phases has no other structure of this formula, so none was compared."], "values": {"formation_energy_eV_per_atom": -0.494, "energy_above_hull_meV_per_atom": 0, "cohesive_energy_eV_per_atom": 3.58, "band_gap_eV": 0.0, "states_at_fermi_level_per_eV_per_atom": 0.24, "unenhanced_sommerfeld_coefficient_mJ_per_K2_per_mol_of_atoms": 0.56, "density_g_per_cm3": 4.61, "volume_Å3_per_atom": 26.22, "magnetic_order": "none", "dimensions_of_bonding": 3, "is_polar": false, "nearest_neighbours_Å": {"Si–Si": 2.43, "Zn–Si": 2.43, "Ba–Zn": 3.44, "Ba–Si": 3.49}, "neighbours": {"Ba1": "8 Si (4 at 3.49 and 4 at 3.54 Å), 4 Zn at 3.57 Å and 6 Ba (4 at 4.18 and 2 at 4.26 Å)", "Ba2": "4 Zn (1 at 3.44, 1 at 3.48 and 2 at 3.54 Å), 8 Si (5 at 3.50, 2 at 3.53 and 1 at 3.55 Å) and 6 Ba (2 at 4.18, 2 at 4.26 and 2 at 4.34 Å)", "Zn": "3 Si (2 at 2.43 and 1 at 2.45 Å) and 6 Ba at 3.44 to 3.57 Å", "Si1": "1 Si at 2.43 Å, 2 Zn at 2.43 Å and 6 Ba (4 at 3.50, 1 at 3.54 and 1 at 3.55 Å)", "Si2": "1 Zn at 2.45 Å, 2 Si at 2.49 Å and 6 Ba at 3.49 to 3.54 Å"}, "lowest_mixture_of_other_formulas": [{"formula": "Ba2ZnSi3", "space_group": "Fmmm", "share_of_atoms": 0.667, "formation_energy_eV_per_atom": -0.501, "structure_is_from": "Alexandria"}, {"formula": "BaZnSi", "space_group": "P6_3/mmc", "share_of_atoms": 0.333, "formation_energy_eV_per_atom": -0.468, "structure_is_from": "the Materials Project"}], "energy_above_that_mixture_meV_per_atom": -4}, "structure": {"cell": {"a": 12.451, "b": 4.256, "c": 8.908, "beta": 91.23}, "sites": [["Ba", "2a", 0, 0, 0], ["Ba", "4i", 0.338, 0, 0.3292], ["Zn", "4i", 0.388, 0, 0.7156], ["Si", "4i", 0.0575, 0, 0.3915], ["Si", "4i", 0.2809, 0, 0.943]], "relaxed_in": "r²SCAN", "before_relaxation": {"source": "a calculated one from the Alexandria database", "space_group": "C2/m", "cell": {"a": 12.473, "b": 4.291, "c": 8.948, "beta": 91.71}, "sites": [["Ba", "2a", 0, 0, 0], ["Ba", "4i", 0.3375, 0, 0.3292], ["Zn", "4i", 0.388, 0, 0.7162], ["Si", "4i", 0.0569, 0, 0.3922], ["Si", "4i", 0.2802, 0, 0.9446]]}}, "notes_on_the_results": {"notes": ["The relaxed crystal is itself among the listed phases, one from Alexandria.", "No moments survive from a start with parallel spins.", "It has no gap, as the valence and conduction bands overlap, by at least 0.61 eV."]}, "run_times": {"relaxation_and_ground_state": ["The learned potential PET-MAD, first guess at the structure, which DFT may not use (9 atoms): 15 s on 4 vCPUs (AMD EPYC).", "r²SCAN single point, 3 runs (9 atoms): from 12 s (128 k-points, light settings) to 18 s (128 k-points, spin-polarised, light settings) on 4 vCPUs (AMD EPYC), summing to 45 s.", "r²SCAN single point (9 atoms, 384 k-points): 9 s on 16 vCPUs (AMD EPYC).", "r²SCAN relaxation (9 atoms, 162 k-points, 5 steps): 10 s on 16 vCPUs (AMD EPYC).", "r²SCAN single point with band energies, 3 runs (9 atoms, 225 k-points): from 8 s (bands at 30 k-points) to 15 s (bands at 277 k-points) on 16 vCPUs (AMD EPYC), summing to 36 s.", "Together these used 19 vCPU-minutes."]}}